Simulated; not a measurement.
{"formula": "YCuSnTe2Se", "space_group": "Cmcm", "property": "relaxed structure and formation energy", "method": {"name": "r²SCAN+rVV10", "program": "dft"}, "notes": ["A learned potential took the relaxation's first steps, and DFT finished it. No distortion of lower symmetry was looked for, except any that an order of spins or orbitals brings, so the crystal may be unstable against one.", "The values with spin–orbit coupling rest on a further run, with no atom moved. All the others leave it out.", "The hull is built from a list of measured and predicted phases of these elements, in the same method. Most of those were relaxed by a learned potential and then loosely by DFT, which in a few left the potential's cell as it was.", "In our tests the cohesive energies of 22 transition metals missed by 0.4 eV per atom on average, and a compound carries its elements' errors in proportion.", "Our list of phases has no other structure of this formula, so none was compared.", "r²SCAN+rVV10 puts Cu's and Ag's filled d levels too high, so such a compound's gap is typically 0.6 to 1.1 eV too narrow, and can close.", "With spin–orbit coupling a gap in r²SCAN+rVV10 is usually too narrow, so it needn't be nearer the real one than the gap without."], "values": {"formation_energy_eV_per_atom": -0.865, "energy_above_hull_meV_per_atom": 91, "cohesive_energy_eV_per_atom": 4.14, "band_gap_eV": 1.05, "gap_is_direct": false, "least_direct_gap_eV": 1.38, "density_g_per_cm3": 6.42, "volume_Å3_per_atom": 26.09, "magnetic_order": "none", "formation_energy_with_spin_orbit_eV_per_atom": -0.856, "band_gap_with_spin_orbit_eV": 0.9, "least_direct_gap_with_spin_orbit_eV": 1.25, "dimensions_of_bonding": 3, "is_polar": false, "nearest_neighbours_Å": {"Cu–Se": 2.52, "Cu–Te": 2.62, "Y–Se": 2.84, "Sn–Se": 3.14}, "neighbours": {"Y": "2 Se at 2.84 Å, 4 Te at 3.05 Å and 4 Cu at 3.38 Å [YSe₂Te₄ octahedron, angles 86 to 94°]", "Cu": "2 Se at 2.52 Å, 2 Te at 2.62 Å and 4 Y at 3.38 Å [CuSe₂Te₂ tetrahedron, angles 95 to 112°]", "Sn": "2 Se at 3.14 Å and 6 Te (4 at 3.26 and 2 at 3.58 Å)", "Te": "1 Cu at 2.62 Å, 2 Y at 3.05 Å and 3 Sn (2 at 3.26 and 1 at 3.58 Å)", "Se": "2 Cu at 2.52 Å (112° apart), 2 Y at 2.84 Å and 2 Sn at 3.14 Å"}, "shortest_distances_of_other_pairs_Å": {"Cu–Sn": 3.74}, "lowest_mixture_of_other_formulas": [{"formula": "Y2Se3", "space_group": "Fddd", "share_of_atoms": 0.278, "formation_energy_eV_per_atom": -2.192, "structure_is_from": "the Materials Project"}, {"formula": "SnTe", "space_group": "Fm-3m", "share_of_atoms": 0.267, "formation_energy_eV_per_atom": -0.283, "structure_is_from": "the Materials Project"}, {"formula": "Cu5Sn2Te7", "space_group": "C2", "share_of_atoms": 0.233, "formation_energy_eV_per_atom": -0.16, "structure_is_from": "the Materials Project"}, {"formula": "Y2Te3", "space_group": "Fddd", "share_of_atoms": 0.139, "formation_energy_eV_per_atom": -1.685, "structure_is_from": "the Materials Project"}, {"formula": "Cu", "share_of_atoms": 0.083}], "energy_above_that_mixture_meV_per_atom": 91}, "structure": {"cell": {"a": 4.182, "b": 14.206, "c": 10.54}, "sites": [["Y", "4a", 0, 0, 0], ["Cu", "4c", 0, 0.4765, 0.25], ["Sn", "4c", 0, 0.7398, 0.25], ["Te", "8f", 0, 0.3514, 0.067], ["Se", "4c", 0, 0.0752, 0.25]], "relaxed_in": "r²SCAN+rVV10", "before_relaxation": {"source": "a calculated one from the Open Quantum Materials Database", "space_group": "Cmcm", "cell": {"a": 4.189, "b": 14.381, "c": 10.561}, "sites": [["Y", "4a", 0, 0, 0], ["Cu", "4c", 0, 0.4752, 0.25], ["Sn", "4c", 0, 0.7442, 0.25], ["Te", "8f", 0, 0.351, 0.0643], ["Se", "4c", 0, 0.0749, 0.25]]}}, "notes_on_the_results": {"notes": ["Through its 4 Te and 2 Se, Y shares edges with 2 Y, 4 Cu and 6 Sn, and corners with 2 Y (Y–Se–Y 136°) and 4 Sn. Through its 2 Te and 2 Se, Cu shares edges with 4 Y and 3 Sn, and corners with 2 Cu (Cu–Se–Cu 112°) and 4 Sn. Through its 6 Te and 2 Se, Sn shares faces with 2 Sn, edges with 6 Y, 3 Cu and 4 Sn, and corners with 4 Y and 4 Cu.", "The formation energy is relative to hcp Y (ferromagnetic in r²SCAN+rVV10, unlike the real metal; the moments lower that metal by about 40 meV per Y atom), fcc Cu, grey Sn, trigonal Te and trigonal Se.", "No moments survive from a start with parallel spins.", "The band gap is indirect, from Γ to the zone-boundary point k = (0.5, 0.5, 0). The least direct gap lies at the zone-boundary point k = (0, 1, 0). Here k is in the reciprocal axes of the conventional cell."], "on_the_method": {"known_error": "On compounds with a large volume per atom in our tests, it missed measured formation enthalpies by 0.06 eV per atom and volumes by 1.7% on average. Its competing phases and elements may have used any of our builds. Put on one zero, their energies agreed within 0.13 meV per atom in nine of ten, but about one magnetic run in fifty ended in another state."}}, "run_times": {"relaxation_and_ground_state": ["The learned potential PET-MAD, first guess at the structure, which DFT may not use (12 atoms): 11 s on 4 vCPUs (Intel Xeon).", "r²SCAN+rVV10 single point, 2 runs (12 atoms): 11 s (24 k-points) and 19 s (48 k-points, spin-polarised) on 4 vCPUs (AMD EPYC).", "r²SCAN+rVV10 relaxation, 2 runs (12 atoms): 9 s (144 k-points, 2 steps) and 14 s (48 k-points, 7 steps) on 16 vCPUs (AMD EPYC).", "r²SCAN+rVV10 single point with band energies (12 atoms, 48 k-points, bands at 52 k-points): 6 s on 16 vCPUs (AMD EPYC).", "r²SCAN+rVV10 single point with band energies, 2 runs (12 atoms, 48 k-points): 15 s (bands at 21 k-points) and 16 s (bands at 15 k-points) on 4 vCPUs (AMD EPYC).", "r²SCAN+rVV10+SOC single point with band energies, 2 runs (12 atoms, 24 k-points): 12 s (bands at 10 k-points) and 18 s (with a search for the band edges over many further k-points) on 16 vCPUs (AMD EPYC).", "Together these used 21 vCPU-minutes."]}}